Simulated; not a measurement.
{"formula": "CaSiN2", "space_group": "Pna2_1", "property": "band gap under pressure", "method": {"name": "r²SCAN, from cells of slightly less and more volume with the shape and atoms relaxed, at 0 K", "program": "dft", "known_error": "In our tests of r²SCAN on nine mostly stiff crystals without moments, the gap's dE/d ln V was on average 1.0 eV from the measured one and its dE/dP 7 meV per GPa, though a soft crystal's error per GPa can be many times that."}, "notes": ["The remaining notes are on the crystal's structure and ground state.", "The gap in r²SCAN is typically 20 to 30% too narrow, by our tests."], "caution": "Some of these results are doubtful; see the notes after them.", "structure": {"cell": {"a": 5.264, "b": 7.29, "c": 5.165}, "sites": [["Ca", "4a", 0.0649, 0.1212, 0], ["Si", "4a", 0.0567, 0.6256, 0.028], ["N", "4a", 0.0138, 0.5728, 0.3553], ["N", "4a", 0.1233, 0.1776, 0.4657]], "relaxed_in": "r²SCAN", "starting_structure": "a guess, made by putting other elements into a known structure and scaling its cell"}, "values": {"gap_slope_with_pressure_meV_per_GPa": null, "gap_slope_with_log_volume_eV": null, "least_direct_gap_slope_with_log_volume_eV": -7.1, "hydrostatic_bulk_modulus_GPa": 129}, "ground_state": {"method": "r²SCAN", "program": "dft", "energy_above_hull_meV_per_atom": 21, "band_gap_eV": 3.9, "magnetic_order": "none"}, "notes_on_the_results": {"notes": ["With 2% less and more volume (steps of 0.02 in ln V), and the shape and atoms relaxed, the pressure changes by +2.58 and −2.56 GPa, which is a bulk modulus of 129 GPa. Each 1% of volume changes a by 0.70%, b by −0.17% and c by 0.47%.", "The r²SCAN gap changes by +113 meV when squeezed and by −125 meV when stretched. Those make no single slope, as the bottom of the conduction bands moves to another k-point when stretched. The squeezed side alone gives a dE/d ln V of −5.64 eV and the stretched side −6.24, and neither counts as a result.", "The least direct gap changes by +147 meV when squeezed and by −137 meV when stretched, so its dE/d ln V is −7.10 eV and its dE/dP is 55.2 meV per GPa.", "The remaining notes are on the crystal's structure and ground state.", "The crystal lies 21 meV per atom above another structure of this formula, one from our own calculations in space group P2_12_12_1.", "Another structure of this formula, a measured one (COD 4311197) in space group Pbca, lies 6 meV per atom below the crystal."]}, "run_times": {"this_property": ["r²SCAN relaxation in a fixed cell, 8 runs (16 atoms, 200 k-points): from 10 s (4 steps) to 34 s (5 steps) on 16 vCPUs, summing to 2.6 min.", "r²SCAN single point with band energies, 3 runs (16 atoms): from 26 s (72 k-points, bands at 44 k-points) to 37 s (54 k-points, bands at 45 k-points) on 4 vCPUs (Intel Xeon), summing to 98 s.", "Together these used 48 vCPU-minutes."]}}